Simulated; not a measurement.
{"formula": "Cs3YTh2Se6", "space_group": "C2/m", "property": "orbital make-up of the electronic states", "method": {"name": "r²SCAN+rVV10, with Löwdin's projections of the states", "program": "our DFT code", "known_error": "In our tests on 61 crystals, our DFT code and VASP agreed within 0.05 eV on a centre and 1 point on a share nine times in ten, but another choice of orbitals often changes a share by 10 to 60% of itself, and typically moves a centre by 0.1 eV, or by 0.3 for an early metal's d and 0.7 for a metal's p."}, "notes": ["Our DFT code projects the states on free atoms' orbitals, made orthogonal by Löwdin's method, and our own script averages over energy, so counts and shares are approximate.", "A shell's centre is the mean energy of the middle 80% of its filled states, over all its element's atoms, and its marks are the means around their 10% and 90% points. Its count includes its share of the bonds, so a formally empty shell has one too.", "Energies are from the Fermi level, and states are counted down to −12 eV, or −17 for Cs 5p, Y 4d, Th 6d and Se 4p. A shell may have gaps between its marks, so its centre is a mean and needn't be a level. Weight in a distant band can pull a mark far out, and the centre too.", "Densities of states are of both spins, and are converged to about 5%, except beside narrow peaks and in dips. Those at the Fermi level are averaged over about 0.1 eV, so beside a steep edge they take in its tail.", "The empty d shell of Cs isn't projected on, though those of Ca, Sr and Ba are. So the other atoms' figures take in part of that weight, and can read up to about a fifth higher than they would beside one of those three.", "The rest of the states lies in shells that aren't named, such as most elements' outer s, or in no orbital, as between the atoms. Most metals' empty p shells aren't projected on, so their neighbours' counts and shares take in part of that weight.", "The d shells of Y and Th are wide enough to take in part of the neighbours' states, so their weight in the filled states and at the Fermi level can be too high.", "The f shell of Th is empty in the free atom, so its count is mixed in from other states, and its weight in the filled states and at the Fermi level depends much on the projection.", "These states are calculated without spin–orbit coupling, which would split Cs 5p, Se 4p, Th 5f and Th 6d."], "structure": {"cell": {"a": 7.349, "b": 12.734, "c": 8.753, "beta": 106.25}, "sites": [["Cs", "2a", 0, 0, 0], ["Cs", "4g", 0, 0.3322, 0], ["Y", "2d", 0, 0.5, 0.5], ["Th", "4h", 0, 0.1665, 0.5], ["Se", "4i", 0.2361, 0, 0.6946], ["Se", "8j", 0.2288, 0.3356, 0.6939]], "relaxed_in": "r²SCAN+rVV10", "starting_structure": "a calculated one from the Alexandria database"}, "values": {"filled_shells": {"Cs 5p": {"electrons_per_atom": 6.0, "centre_eV": -10.53, "lower_mark_eV": -11.0, "upper_mark_eV": -10.2}, "Y 4d": {"electrons_per_atom": 1.9, "centre_eV": null, "lower_mark_eV": null, "upper_mark_eV": -0.2}, "Th 6d": {"electrons_per_atom": 2.5, "centre_eV": null, "lower_mark_eV": null, "upper_mark_eV": -0.2}, "Th 5f": {"electrons_per_atom": 0.5, "centre_eV": -3.33, "lower_mark_eV": -4.5, "upper_mark_eV": -0.9}, "Se 4p": {"electrons_per_atom": 4.7, "centre_eV": -4.07, "lower_mark_eV": -5.1, "upper_mark_eV": -3.2}}, "states_at_the_fermi_level_per_eV_per_atom": 0.51, "mean_states_per_eV_per_atom_in_ranges_from_the_fermi_level": {"−1.5 to 0 eV": 0.11, "−0.3 to 0 eV": 0.41, "0 to 0.3 eV": 0.7, "0 to 1.5 eV": 1.51}, "shares_at_the_fermi_level_percent": {"Th 6d": 45, "Y 4d": 18, "Th 5f": 14, "Se 4p": 8, "the rest": 15}, "states_at_the_fermi_level_per_eV_per_atom_of_its_element": {"Y 4d": 1.08, "Th 6d": 1.39, "Th 5f": 0.43, "Se 4p": 0.087}}, "ground_state": {"method": "r²SCAN+rVV10", "program": "our DFT code", "energy_above_hull_meV_per_atom": 27, "magnetic_order": "none"}, "notes_on_the_results": {"notes": ["Part of Y 4d lies far down, among the s bands, which pull its lower mark down to −11.2 eV, and can pull its centre too, which comes out at −4.09 eV, so neither is given as a value.", "Part of Th 6d lies far down, among the s bands, which pull its lower mark down to −11.9 eV, and can pull its centre too, which comes out at −4.41 eV, so neither is given as a value.", "Within 1.5 eV of the Fermi level the density of states, per eV and atom and averaged over about 0.1 eV, is highest (3.10) at +1.25 eV. Unaveraged, it is under 0.002, as in a gap or a very light band, from about −2.93 to −0.58 eV."]}, "run_times": {"this_property": ["Our DFT code, r²SCAN+rVV10 single point with density of states (12 atoms, 180 k-points, 968-point k-mesh for the density of states): 1.9 min on 16 vCPUs (Intel Xeon)."]}}